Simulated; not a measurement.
{"formula": "Hf4As3P", "space_group": "P-3m1", "property": "plasma frequency and Fermi velocity", "method": {"name": "r²SCAN", "program": "The DFT code and BoltzTraP2 26.3.1", "known_error": "In our tests on 28 metals, its plasma frequencies missed the measured ones by 13% in the median and were mostly too high, most of all in the magnets Fe and FeSn, at 1.7 and 2.6 times the measured."}, "notes": ["BoltzTraP2 interpolated the bands from 9672 irreducible k-points. The sums over the Fermi surface are at 300 K, without spin–orbit coupling. The plasma frequency is Drude's, unscreened. All electrons are taken to have one mean free path λ, which isn't calculated. Correlations that make electrons heavier are left out."], "structure": {"cell": {"a": 3.753, "c": 12.617}, "sites": [["Hf", "2d", "1/3", "2/3", 0.12], ["Hf", "2d", "1/3", "2/3", 0.391], ["As", "1a", 0, 0, 0], ["As", "2d", "1/3", "2/3", 0.7464], ["P", "1b", 0, 0, 0.5]], "relaxed_in": "r²SCAN", "starting_structure": "a calculated one from the Open Quantum Materials Database"}, "values": {"plasma_frequency_eV": 3.04, "rms_fermi_velocity_1e5_m_per_s": 5.16, "resistivity_times_mean_free_path_1e-16_ohm_m2": 30.1, "lowest_plasma_frequency_eV": 2.29, "highest_plasma_frequency_eV": 3.35, "resistivity_times_mean_free_path_along_best_axis_1e-16_ohm_m2": 25.1, "resistivity_times_mean_free_path_along_worst_axis_1e-16_ohm_m2": 49.6}, "ground_state": {"method": "r²SCAN", "program": "dft", "energy_above_hull_meV_per_atom": 1, "magnetic_order": "none"}, "notes_on_the_results": {"notes": ["The plasma frequency is 3.35 eV in the ab plane and 2.29 along c, with a root mean square of 3.04. On their own k-mesh, these sums have 0.25 states per eV and atom at the Fermi level.", "The resistivity times λ is 25.1 × 10⁻¹⁶ Ω m² in the ab plane and 49.6 along c, with a harmonic mean of 30.1."]}, "run_times": {"this_property": ["r²SCAN single point with band energies (8 atoms, 432 k-points, bands at 69 k-points): 18 s on 4 vCPUs (AMD EPYC).", "r²SCAN single point with band energies, 15 runs (8 atoms, 432 k-points): from 11 s (bands at 184 k-points) to 44 s (bands at 1,935 k-points) on 16 vCPUs, summing to 6.2 min.", "BoltzTraP2, band interpolation and Boltzmann transport, 4 runs (8 atoms, 7 bands): from 6 s (69 irreducible k-points) to 16 s (1,176 irreducible k-points) on 4 vCPUs (AMD EPYC), summing to 36 s.", "BoltzTraP2, band interpolation and Boltzmann transport, 2 runs (8 atoms, 7 bands): 2.1 min (3,328 irreducible k-points) and 12 min (9,672 irreducible k-points) on 32 vCPUs (AMD EPYC).", "Together these used 9.5 vCPU-hours."]}}